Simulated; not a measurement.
{"formula": "Rb4TiO4", "space_group": "P-1", "property": "Bader charges", "method": {"name": "r²SCAN, with Bader's analysis of the density", "program": "our DFT code", "known_error": "In our tests on over 100 crystals, our DFT code's and VASP's mean charges of an element differed by 0.01 e in the median, and by about 0.3 e at most, in perchlorates, where our DFT code's match a calculation with all the electrons."}, "notes": ["A Bader charge is not an oxidation state: in a salt it's usually smaller, and in an alloy it also counts how the atoms share the space.", "Our own script averages the atoms' charges, and gives any maximum of the density on a bond between two like atoms of a non-metal or metalloid to those atoms.", "The remaining notes are on the crystal's structure and ground state.", "In a wide-gap oxide of Ti, V, Nb, Ta, Mo or W, the gap in r²SCAN is typically 0 to 15% below the measured edge of absorption, by our tests."], "values": {"mean_charges_e": {"Rb": 0.82, "Ti": 2.15, "O": -1.36}, "mean_basin_volumes_Å3": {"Rb": 26.3, "Ti": 8.7, "O": 19.4}}, "structure": {"cell": {"a": 6.692, "b": 6.737, "c": 9.86, "alpha": 72.07, "beta": 79.43, "gamma": 66.09}, "sites": [["Rb", "2i", 0.2165, 0.4647, 0.1251], ["Rb", "2i", 0.2439, 0.2675, 0.5353], ["Rb", "2i", 0.2491, 0.9116, 0.3437], ["Rb", "2i", 0.2792, 0.007, 0.9395], ["Ti", "2i", 0.2662, 0.6571, 0.7477], ["O", "2i", 0.0522, 0.7911, 0.8722], ["O", "2i", 0.1207, 0.6685, 0.6035], ["O", "2i", 0.431, 0.3682, 0.8419], ["O", "2i", 0.4419, 0.8224, 0.6865]], "relaxed_in": "r²SCAN", "starting_structure": "a calculated one from the Materials Project"}, "ground_state": {"method": "r²SCAN", "program": "our DFT code", "energy_above_hull_meV_per_atom": 0, "magnetic_order": "none"}, "run_times": {"this_property": ["Our DFT code, r²SCAN single point with Bader charges (18 atoms, 120 k-points): 30 s on 16 vCPUs (Intel Xeon)."]}}